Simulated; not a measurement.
{"formula": "Ca3RhSi3", "space_group": "Cmcm", "property": "plasma frequency and Fermi velocity", "method": {"name": "r²SCAN", "program": "The DFT code and BoltzTraP2 26.3.1", "known_error": "In our tests on 28 metals, its plasma frequencies missed the measured ones by 13% in the median and were mostly too high, most of all in the magnets Fe and FeSn, at 1.7 and 2.6 times the measured."}, "notes": ["BoltzTraP2 interpolated the bands from 949 irreducible k-points. The sums over the Fermi surface are at 300 K, without spin–orbit coupling. The plasma frequency is Drude's, unscreened. All electrons are taken to have one mean free path λ, which isn't calculated. Correlations that make electrons heavier are left out."], "structure": {"cell": {"a": 4.191, "b": 10.669, "c": 13.146}, "sites": [["Ca", "4c", 0, 0.0149, 0.25], ["Ca", "8f", 0, 0.2727, 0.603], ["Rh", "4a", 0, 0, 0], ["Si", "4c", 0, 0.3128, 0.25], ["Si", "8f", 0, 0.439, 0.0876]], "relaxed_in": "r²SCAN", "starting_structure": "a calculated one from the Alexandria database"}, "values": {"plasma_frequency_eV": 2.78, "rms_fermi_velocity_1e5_m_per_s": 3.65, "resistivity_times_mean_free_path_1e-16_ohm_m2": 24.7, "lowest_plasma_frequency_eV": 1.41, "highest_plasma_frequency_eV": 3.91, "resistivity_times_mean_free_path_along_best_axis_1e-16_ohm_m2": 12.7, "resistivity_times_mean_free_path_along_worst_axis_1e-16_ohm_m2": 88.8}, "ground_state": {"method": "r²SCAN", "program": "dft", "energy_above_hull_meV_per_atom": 82, "magnetic_order": "none"}, "notes_on_the_results": {"notes": ["The plasma frequency is 3.91 eV along a, 2.44 along c and 1.41 along b, with a root mean square of 2.78. On their own k-mesh, these sums have 0.47 states per eV and atom at the Fermi level.", "The resistivity times λ is 12.7 × 10⁻¹⁶ Ω m² along a, 31.5 along c and 88.8 along b, with a harmonic mean of 24.7."]}, "run_times": {"this_property": ["r²SCAN single point with band energies, 7 runs (14 atoms, 180 k-points): from 9 s (bands at 60 k-points) to 29 s (bands at 949 k-points) on 16 vCPUs (AMD EPYC), summing to 2.0 min.", "BoltzTraP2, band interpolation and Boltzmann transport, 4 runs (14 atoms, 7 bands): from 2 s (60 irreducible k-points) to 5 s (949 irreducible k-points) on 4 vCPUs (AMD EPYC), summing to 12 s.", "Together these used 33 vCPU-minutes."]}}